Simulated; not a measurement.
{"formula": "Mg(BF4)2", "space_group": "C2/m", "property": "orbital make-up of the electronic states", "method": {"name": "r²SCAN+rVV10, with Löwdin's projections of the states", "program": "our DFT code", "known_error": "In our tests on 61 crystals, our DFT code and VASP agreed within 0.05 eV on a centre and 1 point on a share nine times in ten, but another choice of orbitals often changes a share by 10 to 60% of itself, and typically moves a centre by 0.1 eV, or by 0.3 for an early metal's d and 0.7 for a metal's p."}, "notes": ["Our DFT code projects the states on free atoms' orbitals, made orthogonal by Löwdin's method, and our own script averages over energy, so counts and shares are approximate.", "A shell's centre is the mean energy of the middle 80% of its filled states, over all its element's atoms, and its marks are the means around their 10% and 90% points. Its count includes its share of the bonds, so a formally empty shell has one too.", "What a shell has below the lowest energy that is counted, as in the 2s bands of N, O and F, is left out, so its count can be short.", "Energies are from the valence-band top, and states are counted down to −12 eV. A shell may have gaps between its marks, so its centre is a mean and needn't be a level. Weight in a distant band can pull a mark far out, and the centre too.", "The shares of the highest filled and the lowest empty state are means over any states that are degenerate with them. Those within 0.3 eV can differ, since a flatter band nearby can outweigh that state.", "The remaining notes are on the crystal's structure and ground state.", "The gap of a halide in r²SCAN+rVV10 is typically 25 to 35% too narrow, by our tests."], "caution": "Some of these results are doubtful; see the notes after them.", "values": {"filled_shells": {"B 2p": {"electrons_per_atom": 0.8, "centre_eV": -4.61, "lower_mark_eV": -5.4, "upper_mark_eV": -2.8}, "F 2p": {"electrons_per_atom": 5.6, "centre_eV": -2.28, "lower_mark_eV": -5.6, "upper_mark_eV": -0.3}}, "shares_within_0.3_eV_of_the_valence_band_top_percent": {"F 2p": 99}, "shares_within_0.3_eV_of_the_conduction_band_bottom_percent": {"B 2p": 2, "F 2p": 1, "the rest": 97}, "shares_of_the_highest_filled_state_percent": {"F 2p": 99}, "shares_of_the_lowest_empty_state_percent": {"F 2p": 1, "the rest": 99}}, "structure": {"cell": {"a": 8.75, "b": 5.094, "c": 5.433, "beta": 89.83}, "sites": [["Mg", "2a", 0, 0, 0], ["B", "4i", 0.3407, 0, 0.2979], ["F", "4i", 0.2017, 0, 0.1639], ["F", "4i", 0.3171, 0, 0.543], ["F", "8j", 0.0748, 0.2758, 0.777]], "relaxed_in": "r²SCAN+rVV10", "starting_structure": "a calculated one, made by putting other elements into a structure from the Materials Project or the Crystallography Open Database and relaxing it with the learned potential PET-OMat"}, "ground_state": {"method": "r²SCAN+rVV10", "program": "our DFT code", "energy_above_hull_meV_per_atom": 0, "magnetic_order": "none"}, "notes_on_the_results": {"notes": ["The rest of the states lies in shells that aren't named, such as most elements' outer s, or in no orbital, as between the atoms. At the conduction-band bottom it is so large that the named shells are a poor description. Most metals' empty p shells aren't projected on, so their neighbours' counts and shares take in part of that weight."]}, "run_times": {"this_property": ["Our DFT code, r²SCAN+rVV10 single point with density of states (11 atoms, 180 k-points, 1,690-point k-mesh for the density of states): 15 s on 16 vCPUs (AMD EPYC)."]}}